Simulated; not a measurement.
{"property": "hyperfine couplings of a paramagnetic defect, as ESR and ENDOR would see them", "host": "polar orthorhombic HfO₂", "formula": "HfO2", "defect": "Si on a site of Hf next to Sr on a site of Hf", "symbol": "Si_Hf–Sr_Hf", "charge": -1, "spin_S": "1/2", "method": "Every coupling is calculated by DFT, and not measured, in the plane-wave PAW program VASP 6.6.1 (a patched build), with the tensors as in Szász, Hornos, Marsman and Gali (Phys. Rev. B 88, 075202). Each is under its method's name: the screened hybrid HSE06; DD-PBE0, an unscreened hybrid with a share of 1/ε∞ = 0.212 of exact exchange (with ε∞ from r²SCAN in our DFT code); the meta-GGA r²SCAN; or the GGA PBEsol. With less exact exchange a trapped carrier tends to spread further. The cell has 144 sites, on r²SCAN's lattice from our DFT code, with the Γ point alone, a cutoff of 400 eV and the PAW files Hf_sv, O, Si_GW and Sr_sv_GW. The starting structure and the spin came from an earlier search over sites, shapes and spins, in r²SCAN and HSE06 in our DFT code. HSE06 relaxed it at that spin, aiming at forces under 0.05 eV/Å. Each method was then made self-consistent at that one structure and spin, from HSE06's orbitals. The contact term includes VASP's perturbative term for the core's polarisation at O, which VASP finds with a GGA's potential in every method. It leaves out the frozen core's polarisation at Hf, Si and Sr. No quadrupole coupling is given for Hf, as the field gradient there depends too much on the PAW file or on spin–orbit coupling. The calculation is scalar-relativistic, with no spin–orbit coupling, and so has no g shift and no orbital term. It has no vibrations either. Nuclear spins, moments and abundances are from EasySpin's table, after Stone (IAEA INDC(NDS)-0658 and 0650).", "lab_check": "For nuclei other than transition-metal guests' own, the method passed its check against 73 measured couplings of 45 centres: HSE06's median error in a coupling's size was 7%, with 65 within 30%. DD-PBE0's was 7%, r²SCAN's 10% and PBEsol's 19%. HSE06's median error in 16 measured quadrupole couplings' sizes was 8%, and 58 of 71 centres had the point group of their source's model. Signs weren't checked, and many of the measured values were read from abstracts or from others' tables. Another 8 measured centres have no finished calculation.", "known_error": "In tests in HSE06 on a few centres, the largest coupling of the atom with the most spin changed by up to 7% in a cell twice as large (5 centres, in SiC, AlN, Si₃N₄ and HfO₂), by up to 3% with a higher cutoff and finer grids (9 centres), and by under 1% when relaxed further (10). In the first two of those tests, weaker couplings changed by up to 11% and 6%. All of those were at the Γ point. For five more centres in smaller cells of InGaZnO₄, In₂O₃ and ZnO, three of them at a mean-value point, the higher cutoff and finer grids changed none by over 4%. In narrower gaps the spin reaches further, and the errors are larger: for Se⁺ in Si, in PBEsol, 512 sites on a mesh changed the nearest Si's coupling by about 20%, and a weaker one by over a factor of two. Each PAW file was tested on a few small radicals or free ions, against all-electron X2C in PySCF in the same functional, with the coupling's operator by our own code. Each isotope below has VASP's error in a for the worst test with s-like spin, and for the worst with pure p or d spin, whose a comes from polarisation alone, where there was such a test. Those errors are percentages of the all-electron HSE06 value, and a positive one lies on the side away from zero. With p or d spin, much of r²SCAN's and PBEsol's difference from HSE06 in a is this error in the core's treatment, so b and the atoms' spins compare the functionals more fairly. The field gradients weren't tested in that way. Quadrupole couplings of B, Zn, Ga, Ge and In may be somewhat off. Searching 61 defects again, with three times the random moves, found a lower state at 7 of their 183 stable charges (4%).", "definitions": "Couplings are for H = S·A·I, with the state's whole spin S, and include the sign of the isotope's magnetic moment. The isotropic part a is the contact term. The axial part b is half of the dipolar principal value of largest size, so an axial tensor has a + 2b along its axis and a − b across it. At g = 2, 28.0 MHz splits a line by 1 mT. Vzz is the electric field gradient's principal value of largest size, and η is |Vxx − Vyy|/|Vzz|. In the methods other than HSE06, b and Vzz are from the principal values whose axes lie nearest to HSE06's. An atom's spin is the net spin, in electrons, of all the space that is nearer to it than to any other atom, so a vacancy's is shared among its neighbours. The parts by angular momentum are those within its PAW sphere, which misses much of a diffuse orbital and can take in some of a neighbour's. Places are in Å from the defect's middle. They and the axes are in the Cartesian frame of the primitive cell below. A small v is a vacancy.", "notes": ["In the search this charge was never the lowest, at any Fermi level in the gap, so it would be seen only out of equilibrium, as after light or irradiation.", "In the search for starts this host's cell held electrons even around isovalent Zr, so a weakly held electron may be partly the host's own."], "structure_in_HSE06": {"in_words": "One Sr lies on a 7-fold site of Hf, with 8 O at 2.35 to 2.93 Å. One Si lies 0.54 Å from a 7-fold site of Hf, with 4 O at 1.66 to 1.69 Å. Those two atoms are 3.34 Å apart.", "atoms_as_element_x_y_z_spin": ["Sr 1.30 -1.04 -0.18 0.01", "Si -1.30 1.04 0.18 0.00", "O -2.01 -0.19 -0.67 0.01", "O -0.61 0.36 1.55 0.01", "O 0.06 1.16 -0.81 0.35", "O -2.32 2.19 0.87 0.00", "O -0.08 -2.35 1.18 0.00", "O 3.34 -0.17 -0.98 0.00", "O 2.06 -0.19 1.92 0.00", "O -0.26 -2.34 -1.52 0.00", "O 2.62 -2.73 -1.54 0.00", "O 2.72 -2.67 1.14 0.00", "O 0.16 2.89 1.21 0.00", "O -2.85 2.56 -1.57 0.00", "O -3.25 -0.32 1.69 0.00", "O 0.06 3.10 -1.54 0.60"]}, "spin_on_all_atoms_by_element": {"HSE06": {"Hf": -0.02, "O": 1.01, "Si": 0.0, "Sr": 0.01}, "DD-PBE0": {"Hf": -0.02, "O": 1.01, "Si": 0.0, "Sr": 0.01}, "r²SCAN": {"Hf": -0.02, "O": 1.01, "Si": 0.0, "Sr": 0.01}, "PBEsol": {"Hf": -0.01, "O": 1.0, "Si": 0.0, "Sr": 0.01}}, "isotopes": {"²⁹Si": {"I": "1/2", "γ/2π_MHz/T": -8.465, "natural_abundance_percent": 4.6832, "tests_on_radicals": {"with s-like spin": {"all_electron_a_in_HSE06_MHz": -416, "VASP's_error_percent": {"HSE06": 1, "r²SCAN": -5, "PBEsol": 2}}, "with pure p spin": {"all_electron_a_in_HSE06_MHz": -145, "VASP's_error_percent": {"HSE06": 3, "r²SCAN": -15, "PBEsol": 8}}, "VASP's_error_in_b_in_HSE06_percent": -1}}, "⁸⁷Sr": {"I": "9/2", "γ/2π_MHz/T": -1.851, "Q_barn": 0.305, "natural_abundance_percent": 7.0, "tests_on_radicals": {"with s-like spin": {"all_electron_a_in_HSE06_MHz": -405, "VASP's_error_percent": {"HSE06": -2, "r²SCAN": 24, "PBEsol": -1}}, "VASP's_error_in_b_in_HSE06_percent": 8}}, "¹⁷O": {"I": "5/2", "γ/2π_MHz/T": -5.774, "Q_barn": -0.0256, "natural_abundance_percent": 0.038, "tests_on_radicals": {"with s-like spin": {"all_electron_a_in_HSE06_MHz": -275, "VASP's_error_percent": {"HSE06": 3, "r²SCAN": 15, "PBEsol": 6}}, "with pure p spin": {"all_electron_a_in_HSE06_MHz": -58.8, "VASP's_error_percent": {"HSE06": 5, "r²SCAN": 69, "PBEsol": 19}}, "VASP's_error_in_b_in_HSE06_percent": 2}}, "¹⁷⁷Hf": {"I": "7/2", "γ/2π_MHz/T": 1.728, "Q_barn": 3.37, "natural_abundance_percent": 18.6, "tests_on_radicals": {"with pure d spin": "none", "with s-like spin": {"all_electron_a_in_HSE06_MHz": 511, "VASP's_error_percent": {"HSE06": 10, "r²SCAN": 10, "PBEsol": 12}}, "VASP's_error_in_b_in_HSE06_percent": -7}}}, "about_the_shells": "No symmetry was imposed on the runs. The approximate point group has those of the crystal's operations that keep the nearby atoms within 0.07 Å (0.2 Å in a flexible network, if its bonds match), and the main spins and their couplings within 15%, in HSE06 or on a mesh if one was run. Spins and tensors are averaged over it, since the supercell and its k-point often have less symmetry than the defect. Where they split like nuclei by more than that, the group found is too low. A shell is the nuclei of one element that lie about as far from the defect's middle and whose principal values match within about 5% of the largest, by symmetry or by chance. Its values are their mean, and its place, neighbours and axis are those of one of them. Only the defect's own atoms, those with the most spin and the most strongly coupled are given, and none that lies nearly as close to the defect's image in the next cell. The values are for one frozen structure, whose spin can be gathered on fewer atoms than ESR finds. A real centre that hops or tunnels between like distortions shows their average, and one on another of the host's sites may differ.", "approximate_point_group": "C1", "shells": [{"nucleus": "²⁹Si", "count": 1, "role": "the defect's own", "place_Å": "-1.30 1.04 0.19", "from_the_nearest_atom_with_the_most_spin_Å": 3.02, "neighbours": "4 O at 1.66 to 1.69 Å", "spin_on_each_atom": {"HSE06": -0.002, "DD-PBE0": -0.002, "r²SCAN": -0.003, "PBEsol": 0.0}, "spin_in_its_sphere_in_HSE06": {"s": -0.002, "p": -0.003, "d": 0.001}, "isotropic_a_MHz": {"HSE06": 14.5, "DD-PBE0": 14.1, "r²SCAN": 15.6, "PBEsol": 13.3}, "axial_b_MHz": {"HSE06": -0.55, "DD-PBE0": -0.56, "r²SCAN": -0.5, "PBEsol": -0.58}, "principal_values_in_HSE06_MHz": [15.3, 14.8, 13.4], "axis_of_b_in_HSE06": "0.81 -0.28 -0.51"}, {"nucleus": "⁸⁷Sr", "count": 1, "role": "the defect's own", "place_Å": "1.30 -1.04 -0.19", "from_the_nearest_atom_with_the_most_spin_Å": 4.53, "neighbours": "8 O at 2.35 to 2.93 Å", "spin_on_each_atom": {"HSE06": 0.005, "DD-PBE0": 0.005, "r²SCAN": 0.005, "PBEsol": 0.006}, "spin_in_its_sphere_in_HSE06": {"s": 0.001, "p": 0.002, "d": 0.002, "f": 0.001}, "isotropic_a_MHz": {"HSE06": -4.58, "DD-PBE0": -4.76, "r²SCAN": -6.89, "PBEsol": -5.4}, "axial_b_MHz": {"HSE06": -1.35, "DD-PBE0": -1.38, "r²SCAN": -1.48, "PBEsol": -1.53}, "principal_values_in_HSE06_MHz": [-7.28, -3.24, -3.23], "axis_of_b_in_HSE06": "-0.57 0.79 -0.22", "quadrupole_coupling_eQVzz/h_MHz": {"HSE06": -67.6, "DD-PBE0": -67.8, "r²SCAN": -69.0, "PBEsol": -65.8}, "η_in_HSE06": 0.94}, {"nucleus": "¹⁷O", "count": 1, "role": "the one with the most spin in HSE06", "place_Å": "0.06 3.10 -1.54", "neighbours": "1 O at 2.07 Å and 3 Hf at 2.14 to 2.23 Å", "spin_on_each_atom": {"HSE06": 0.602, "DD-PBE0": 0.591, "r²SCAN": 0.565, "PBEsol": 0.506}, "spin_in_its_sphere_in_HSE06": {"s": 0.014, "p": 0.508}, "isotropic_a_MHz": {"HSE06": -79.7, "DD-PBE0": -75.3, "r²SCAN": -107, "PBEsol": -53.8}, "core's_part_of_a_in_HSE06_MHz": 82.3, "axial_b_MHz": {"HSE06": -96.4, "DD-PBE0": -94.7, "r²SCAN": -91.0, "PBEsol": -79.3}, "principal_values_in_HSE06_MHz": [-272, 17.1, 16.3], "axis_of_b_in_HSE06": "0.18 0.89 -0.42", "quadrupole_coupling_eQVzz/h_MHz": {"HSE06": -9.65, "DD-PBE0": -9.46, "r²SCAN": -8.9, "PBEsol": -7.64}, "η_in_HSE06": 0.23}, {"nucleus": "¹⁷O", "count": 1, "place_Å": "0.06 1.16 -0.81", "from_the_nearest_atom_with_the_most_spin_Å": 2.07, "neighbours": "1 Si at 1.69 Å, 1 Hf at 2.22 Å and 1 Sr at 2.60 Å", "spin_on_each_atom": {"HSE06": 0.346, "DD-PBE0": 0.348, "r²SCAN": 0.347, "PBEsol": 0.345}, "spin_in_its_sphere_in_HSE06": {"s": 0.013, "p": 0.298}, "isotropic_a_MHz": {"HSE06": -88.9, "DD-PBE0": -84.9, "r²SCAN": -99.5, "PBEsol": -65.3}, "core's_part_of_a_in_HSE06_MHz": 48.8, "axial_b_MHz": {"HSE06": -57.9, "DD-PBE0": -58.1, "r²SCAN": -57.9, "PBEsol": -55.3}, "principal_values_in_HSE06_MHz": [-205, -31.0, -30.9], "axis_of_b_in_HSE06": "-0.02 0.96 -0.27", "quadrupole_coupling_eQVzz/h_MHz": {"HSE06": 6.72, "DD-PBE0": 6.7, "r²SCAN": 6.51, "PBEsol": 6.31}, "η_in_HSE06": 0.17}, {"nucleus": "¹⁷O", "count": 1, "place_Å": "0.63 5.50 -0.82", "from_the_nearest_atom_with_the_most_spin_Å": 2.57, "neighbours": "3 Hf at 2.07 to 2.13 Å", "spin_on_each_atom": {"HSE06": 0.037, "DD-PBE0": 0.04, "r²SCAN": 0.051, "PBEsol": 0.067}, "spin_in_its_sphere_in_HSE06": {"s": 0.001, "p": 0.034}, "isotropic_a_MHz": {"HSE06": -7.42, "DD-PBE0": -7.07, "r²SCAN": -10.0, "PBEsol": -5.79}, "core's_part_of_a_in_HSE06_MHz": 5.57, "axial_b_MHz": {"HSE06": -6.8, "DD-PBE0": -7.11, "r²SCAN": -8.84, "PBEsol": -10.6}, "principal_values_in_HSE06_MHz": [-21.0, -0.71, -0.53], "axis_of_b_in_HSE06": "0.31 0.79 0.53", "quadrupole_coupling_eQVzz/h_MHz": {"HSE06": 1.77, "DD-PBE0": 1.71, "r²SCAN": 1.48, "PBEsol": 1.22}, "η_in_HSE06": 0.47}, {"nucleus": "¹⁷⁷Hf", "count": 1, "place_Å": "1.07 1.53 -2.75", "from_the_nearest_atom_with_the_most_spin_Å": 2.23, "neighbours": "7 O at 2.05 to 2.23 Å", "spin_on_each_atom": {"HSE06": -0.011, "DD-PBE0": -0.011, "r²SCAN": -0.01, "PBEsol": -0.008}, "spin_in_its_sphere_in_HSE06": {"p": -0.001, "d": -0.01}, "isotropic_a_MHz": {"HSE06": -17.3, "DD-PBE0": -16.6, "r²SCAN": -15.9, "PBEsol": -13.4}, "axial_b_MHz": {"HSE06": -0.61, "DD-PBE0": -0.58, "r²SCAN": -0.57, "PBEsol": -0.43}, "principal_values_in_HSE06_MHz": [-18.5, -17.1, -16.2], "axis_of_b_in_HSE06": "-0.66 0.30 0.69"}, {"nucleus": "¹⁷⁷Hf", "count": 1, "place_Å": "1.50 3.77 -0.11", "from_the_nearest_atom_with_the_most_spin_Å": 2.14, "neighbours": "7 O at 2.07 to 2.20 Å", "spin_on_each_atom": {"HSE06": -0.008, "DD-PBE0": -0.007, "r²SCAN": -0.008, "PBEsol": -0.006}, "spin_in_its_sphere_in_HSE06": {"p": -0.001, "d": -0.008}, "isotropic_a_MHz": {"HSE06": -13.3, "DD-PBE0": -12.9, "r²SCAN": -13.5, "PBEsol": -11.4}, "axial_b_MHz": {"HSE06": -0.53, "DD-PBE0": -0.5, "r²SCAN": -0.5, "PBEsol": -0.4}, "principal_values_in_HSE06_MHz": [-14.4, -13.0, -12.5], "axis_of_b_in_HSE06": "0.74 0.29 0.60"}, {"nucleus": "¹⁷⁷Hf", "count": 1, "place_Å": "-1.60 3.78 -2.72", "from_the_nearest_atom_with_the_most_spin_Å": 2.15, "neighbours": "7 O at 2.06 to 2.32 Å", "spin_on_each_atom": {"HSE06": 0.003, "DD-PBE0": 0.004, "r²SCAN": 0.003, "PBEsol": 0.006}, "spin_in_its_sphere_in_HSE06": {"p": 0.001, "d": 0.001}, "isotropic_a_MHz": {"HSE06": -3.77, "DD-PBE0": -3.49, "r²SCAN": -4.87, "PBEsol": -3.46}, "axial_b_MHz": {"HSE06": 2.15, "DD-PBE0": 2.17, "r²SCAN": 2.16, "PBEsol": 2.26}, "principal_values_in_HSE06_MHz": [-6.31, -5.52, 0.52], "axis_of_b_in_HSE06": "0.85 0.27 0.45"}], "agreement_between_methods": {"about": "Each is against HSE06. The overlap is 1 − Σ|s − s′|/Σ(|s| + |s′|) over all atoms, and is 1 where their spins are the same. The counts and the mean are over the shells above that have a principal value of 5 MHz or more in HSE06, and the mean is of the changes' sizes, in the principal value whose axis lies nearest to that of HSE06's largest. DD-PBE0 has nearly HSE06's share of exact exchange in this host, so their agreement is little test.", "DD-PBE0": {"overlap_of_the_atoms'_spins": 0.99, "shells_with_the_same_sign_of_a": "8 of 8", "same_strongest_shell": true, "mean_change_in_the_largest_principal_value_percent": 3}, "r²SCAN": {"overlap_of_the_atoms'_spins": 0.96, "shells_with_the_same_sign_of_a": "8 of 8", "same_strongest_shell": true, "mean_change_in_the_largest_principal_value_percent": 14}, "PBEsol": {"overlap_of_the_atoms'_spins": 0.91, "shells_with_the_same_sign_of_a": "8 of 8", "same_strongest_shell": true, "mean_change_in_the_largest_principal_value_percent": 16}}, "host_crystal": {"space_group": "Pca2_1", "primitive_cell_Å": ["0.0000 5.0301 0.0000", "0.0000 0.0000 5.0588", "5.2461 0.0000 0.0000"], "supercell_matrix": [[-2, 1, -1], [1, -2, -1], [-1, -2, 1]], "nearest_image_Å": 12.4}, "run_times": ["a rough start in PBEsol or PBEsol+U, an HSE06 relaxation, and the couplings in HSE06 and then in the three other methods, in VASP (144 atoms): 6,268 s on 16 vCPUs (AMD EPYC)."]}